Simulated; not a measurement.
{"series": "Hf0.5Zr0.5O2 with 1 Zn on cation sites and 1 anion vacancy, in a cell of 32 formula units, as a (111) film", "what_changes": "the strain", "about": "These values are gathered from the members' own records, and the series may have further members that aren't given here. A pair of members is compared in the methods that have both. The methods disagree on it if two put it in opposite orders, each by more than any stated margin, and it's otherwise too close to tell if one is within that margin. Signs are counted likewise. A percentage is null where the mean size is within the margin. Agreement between methods doesn't show that they're right.", "quantities": [{"quantity": "the monoclinic (P2₁/c) phase's energy over that of the polar phase in the film's named orientation, in meV per formula unit"}, {"quantity": "the tetragonal (P4₂/nmc) phase's energy over that of the polar phase in the film's named orientation, in meV per formula unit"}, {"quantity": "the best-oriented polar phase's energy over that of the polar phase in the film's named orientation, in meV per formula unit"}, {"quantity": "the polar phase's gap, in eV", "methods_and_checks": ["DFT, from structures that the learned potential PET-MAD proposed. Each semilocal functional has its own relaxations, and any other method is a single point on those of r²SCAN+rVV10. A film is a bulk cell, strained from its own composition's stress-free polar phase. The gap counts a defect's level. The nearest checks against measurements follow. The HSE06 gap, against a film of Hf0.5Zr0.5O2: 6% too high on 1 value (mark 10%). This met our marks."], "agreement": {"margin": 0.03, "all methods": {"on_each_pair's_order": {"agree": 0, "disagree": 0, "too_close_to_tell": 3}}, "r²SCAN against r²SCAN+rVV10": {"on_each_pair's_order": {"agree": 0, "disagree": 0, "too_close_to_tell": 3}, "mean_difference": 0.07, "mean_absolute_difference_as_percent_of_the_mean_size": 1.8}, "PBEsol against r²SCAN+rVV10": {"on_each_pair's_order": {"agree": 0, "disagree": 0, "too_close_to_tell": 3}, "mean_difference": -0.403, "mean_absolute_difference_as_percent_of_the_mean_size": 10.2}, "LDA against r²SCAN+rVV10": {"on_each_pair's_order": {"agree": 0, "disagree": 0, "too_close_to_tell": 3}, "mean_difference": -0.433, "mean_absolute_difference_as_percent_of_the_mean_size": 11.0}, "HSE06 against r²SCAN+rVV10": {"on_each_pair's_order": {"agree": 0, "disagree": 0, "too_close_to_tell": 3}, "mean_difference": 1.19, "mean_absolute_difference_as_percent_of_the_mean_size": 30.1}}}, {"quantity": "the barrier to uniform reversal by the tetragonal structure, in meV per formula unit"}, {"quantity": "the barrier to uniform reversal across the cation planes, in meV per formula unit"}, {"quantity": "the barrier on the lowest free path found, in meV per formula unit"}, {"quantity": "the polarisation that reverses by the tetragonal structure, in μC/cm²", "methods_and_checks": ["DFT, from structures that the learned potential PET-MAD proposed. Each semilocal functional has its own relaxations, and any other method is a single point on those of r²SCAN+rVV10. A film is a bulk cell, strained from its own composition's stress-free polar phase. The nearest checks against measurements follow, for r²SCAN+rVV10. The polarisation by the tetragonal route, against spontaneous ones inferred from Y-doped HfO2 films: 12% off on 3 values (mark 20%). This met our marks. That polarisation, against √3 times the remanent one of (111) HfO2 films with Ce, Y or Zr: 2.1 times as large on 5 values (mark 20%); the changes are 46% off; 2 of 2 go the right way. This missed our marks. A remanent value counts only the part of a film that is polar and switches."], "agreement": {"margin": 0.3, "all methods": {"on_each_pair's_order": {"agree": 3, "disagree": 0}}, "r²SCAN against r²SCAN+rVV10": {"on_each_pair's_order": {"agree": 3, "disagree": 0}, "mean_difference": -1.97, "mean_absolute_difference_as_percent_of_the_mean_size": 4.1}, "PBEsol against r²SCAN+rVV10": {"on_each_pair's_order": {"agree": 3, "disagree": 0}, "mean_difference": 0.633, "mean_absolute_difference_as_percent_of_the_mean_size": 1.3}, "LDA against r²SCAN+rVV10": {"on_each_pair's_order": {"agree": 3, "disagree": 0}, "mean_difference": 2.7, "mean_absolute_difference_as_percent_of_the_mean_size": 5.6}}}, {"quantity": "the polarisation that reverses across the cation planes, in μC/cm²", "methods_and_checks": ["DFT, from structures that the learned potential PET-MAD proposed. Each semilocal functional has its own relaxations, and any other method is a single point on those of r²SCAN+rVV10. A film is a bulk cell, strained from its own composition's stress-free polar phase. The nearest checks against measurements follow, for r²SCAN+rVV10. The polarisation by the tetragonal route, against spontaneous ones inferred from Y-doped HfO2 films: 12% off on 3 values (mark 20%). This met our marks. That polarisation, against √3 times the remanent one of (111) HfO2 films with Ce, Y or Zr: 2.1 times as large on 5 values (mark 20%); the changes are 46% off; 2 of 2 go the right way. This missed our marks. A remanent value counts only the part of a film that is polar and switches."], "agreement": {"margin": 0.3, "all methods": {"on_each_pair's_order": {"agree": 3, "disagree": 0}}, "r²SCAN against r²SCAN+rVV10": {"on_each_pair's_order": {"agree": 3, "disagree": 0}, "mean_difference": 1.4, "mean_absolute_difference_as_percent_of_the_mean_size": 2.1}, "PBEsol against r²SCAN+rVV10": {"on_each_pair's_order": {"agree": 3, "disagree": 0}, "mean_difference": -0.267, "mean_absolute_difference_as_percent_of_the_mean_size": 0.4}, "LDA against r²SCAN+rVV10": {"on_each_pair's_order": {"agree": 3, "disagree": 0}, "mean_difference": -0.433, "mean_absolute_difference_as_percent_of_the_mean_size": 0.6}}}]}